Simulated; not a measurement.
{"formula": "Ta5MnRu4", "space_group": "P4/mmm", "property": "a calculation that gave no result", "of": {"calculation": "a vacancy", "settings": {"element": "Mn"}}, "method": {"name": "a vacancy, for the crystal as relaxed in r²SCAN", "program": "dft"}, "caution": "The crystal's structure or ground state is in some doubt; see the notes after the results.", "structure": {"cell": {"a": 3.049, "c": 16.602}, "sites": [["Ta", "1a", 0, 0, 0], ["Ta", "2g", 0, 0, 0.205], ["Ta", "2g", 0, 0, 0.408], ["Mn", "1d", 0.5, 0.5, 0.5], ["Ru", "2h", 0.5, 0.5, 0.0968], ["Ru", "2h", 0.5, 0.5, 0.3125]], "relaxed_in": "r²SCAN", "starting_structure": "a calculated one from the Alexandria database"}, "ground_state": {"method": "r²SCAN", "program": "dft", "energy_above_hull_meV_per_atom": 69, "magnetic_order": "antiferromagnetic", "kind_of_order_is_decided_in_this_method": false}, "notes_on_the_results": {"notes": ["The calculation didn't finish.", "The remaining notes are on the crystal's structure and ground state.", "The magnetic order is undecided, since the lowest states are too close to rank with confidence. DFT often gives a metal weak moments that the real one lacks, so this one's may not be real."]}, "run_times": {"this_calculation": ["Choice of a supercell: 1 s on 16 vCPUs (AMD EPYC).", "The learned potential PET-OMat, relaxations of a supercell with a vacancy (159 atoms, 1 defect position): 98 s on 16 vCPUs (Intel Xeon).", "r²SCAN relaxation in a fixed cell, unfinished (159 atoms, 16 k-points, spin-polarised): 5.0 h on 32 vCPUs (Intel Xeon).", "r²SCAN single point, 3 runs (20 atoms, spin-polarised): from 2.2 min (128 k-points) to 8.2 min (512 k-points) on 16 vCPUs, summing to 17 min.", "Together these used 165 vCPU-hours."]}}